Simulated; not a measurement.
{"formula": "ScNi6Sn6", "space_group": "P6/mmm", "property": "Mössbauer parameters", "of": {"nucleus": "119Sn"}, "method": {"name": "r²SCAN", "program": "dft", "known_error": "In our tests its isomer shifts missed 27 measured ones by 0.12 mm/s on average, and its splittings were typically a quarter off, and too large for tin(II)."}, "notes": ["The parameters are for atoms at rest. Velocities are for the γ ray of 23.87 keV. The splitting has the sign of eQVzz, for the excited level's tabulated quadrupole moment Q of −132 mb (Stone, IAEA, INDC(NDS)-0833, 2021). A site's number counts its element's sites in the structure's order.", "The isomer shift is against CaSnO₃ or SnO₂, from the density at the nucleus by a straight line that is fitted to the measured shifts of 27 sites. How well it ranks similar crystals hasn't been tested.", "Spin–orbit coupling is left out, which can move the gradients at and beside Sn. In our tests it moved some heavy elements' by next to nothing, and Bi's in Bi₂Se₃ by over half.", "The remaining notes are on the crystal's structure and ground state.", "r²SCAN puts grey tin, the reference for Sn, about 0.1 eV per atom too far below white tin, the metal (against the real difference in Mehl et al., arXiv:2010.07168). So a metal's formation energy can be about 0.1 eV too high for each Sn atom, as our fit to measured intermetallics also finds, with a wide scatter. That changes its energy above the hull only where elemental Sn is a competing phase."], "values": {"sites": {"Sn1": {"isomer_shift_mm_per_s": 1.53, "quadrupole_splitting_mm_per_s": 1.23, "Vzz_1e21_V_per_m2": -14.8, "asymmetry": 0, "Vzz_axis": "along c"}, "Sn2": {"isomer_shift_mm_per_s": 1.75, "quadrupole_splitting_mm_per_s": 1.56, "Vzz_1e21_V_per_m2": -18.9, "asymmetry": 0, "Vzz_axis": "along c"}, "Sn3": {"isomer_shift_mm_per_s": 1.91, "quadrupole_splitting_mm_per_s": 0.91, "Vzz_1e21_V_per_m2": -11.0, "asymmetry": 0, "Vzz_axis": "along c (along its bonds to Sc and Sn)"}}, "mean_isomer_shift_mm_per_s": 1.73}, "structure": {"cell": {"a": 5.358, "c": 8.477}, "sites": [["Sc", "1a", 0, 0, 0], ["Ni", "6i", 0.5, 0, 0.2475], ["Sn", "2c", "1/3", "2/3", 0], ["Sn", "2d", "1/3", "2/3", 0.5], ["Sn", "2e", 0, 0, 0.3312]], "relaxed_in": "r²SCAN", "starting_structure": "a guess, made by putting other elements into another crystal's structure, and relaxing or resizing it with learned potentials"}, "ground_state": {"method": "r²SCAN", "program": "dft", "energy_above_hull_meV_per_atom": 69, "magnetic_order": "none"}, "notes_on_the_results": {"notes": ["By Löwdin's projections, Sn1's valence shell holds 1.39 s and 3.12 p electrons, of which the p orbital along the axis of Vzz holds 1.16 electrons, and the two across it 0.98 each on average; Sn2's valence shell holds 1.46 s and 2.82 p electrons, of which the p orbital along the axis of Vzz holds 1.13 electrons, and the two across it 0.85 each on average; Sn3's valence shell holds 1.48 s and 2.89 p electrons, of which the p orbital along the axis of Vzz holds 0.99 electrons, and the two across it 0.95 each on average. These counts move charge from anions to cations, so they compare only between sites with like neighbours, and to about 0.03 electron. In our tests such counts followed large changes of a gradient, but not always those of about 10%. In a few test crystals an s electron was worth about +3.6 mm/s of shift, and a p electron −0.4."]}, "run_times": {"this_property": ["r²SCAN single point with electric field gradients (13 atoms, 1,152 k-points): 7 s on 16 vCPUs (AMD EPYC).", "r²SCAN single point with electric field gradients (13 atoms, 486 k-points): 37 s on 4 vCPUs (Intel Xeon).", "r²SCAN single point (13 atoms, 486 k-points): 59 s on 4 vCPUs (Intel Xeon).", "Together these used 8.3 vCPU-minutes."]}}